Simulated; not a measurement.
{"formula": "ScTiSbO6", "space_group": "P-31c", "property": "point defect", "of": {"defect": "O vacancy"}, "method": {"name": "r²SCAN supercell at one k-point, searched from several starting structures in PBEsol, corrected for its size, and set against HSE06's band edges", "program": "VASP 6.6.1, with our DFT code for the band edges and the permittivity, and pydefect 0.10.1 for the correction", "known_error": "Seven anion vacancies' levels were 0.6 eV from measured ones on average; formation energies were 0.5 eV off for Schottky and Frenkel pairs, nearly all in halides, and a like calculation of neutral oxygen vacancies was 0.8 eV off."}, "notes": ["Charges from +2 to 0 were calculated, in a supercell of 72 atoms whose images lie 10.2 Å apart. There, at one mean-value k-point, away from Γ, VASP relaxed six defect structures with PBEsol, and then, with r²SCAN, the best at each charge that the defect held. A relaxation stops, often at its first step in the second functional, once it is predicted to gain under 4 meV more in the first or 8 meV in the second, and that gain is counted. One that runs out of steps may have up to 50 meV left. The size correction (after Kumagai and Oba) uses a static permittivity of 27 to 28 by axis.", "In such a compound of Ti, HSE06's gap may be too wide as well as too narrow, and the levels' depths err with it. The edges' error also passes into the formation energies of charged states, and of those with a shallow or localised carrier.", "The remaining notes are on the crystal's structure and ground state.", "In a wide-gap oxide of Ti, V, Nb, Ta, Mo or W, the gap in r²SCAN is typically 0 to 15% below the measured edge of absorption, by our tests."], "caution": "Some of these results are doubtful; see the notes after them.", "values": {"host_band_gap_eV": 4.44, "stable_charges": [2, 0], "further_charges_may_be_stable": true, "transition_levels": [{"charges": "+2/0", "above_valence_band_eV": 2.4, "below_conduction_band_eV": 2.03}], "formation_energy_with_fermi_level_at_valence_band_top_eV": {"+2": -3.2, "+1": -0.61, "0": 1.61}, "formation_energy_with_fermi_level_in_mid_gap_eV": 1.24, "growth_for_these_energies": {"favours_the_defect": "most", "chemical_potentials_from_elements_at_0_K_eV": {"O": -2.14}, "in_equilibrium_with": ["the phases into which the crystal would decompose, in its place", "solid ScSbO₄ from OQMD", "solid Sb₂O₃ from the Materials Project", "solid Sc₁₁Sb₃O₂₄ (structure by analogy)"]}, "opposite_growth": {"chemical_potentials_from_elements_at_0_K_eV": {"O": -1.1}, "in_equilibrium_with": ["the phases into which the crystal would decompose, in its place", "O₂ gas at 1000 K and 1 bar"], "adds_to_formation_energy_eV": 1.04}, "capture_of_a_carrier": {"charge_before": 0, "captures": "hole", "zero_phonon_line_eV": 2.22, "relaxation_energy_eV": 1.16, "mean_phonon_energy_meV": 52, "huang_rhys_factor": 22.4, "classical_barrier_to_nonradiative_capture_eV": 0.24, "emission_peak_if_radiative_eV": 1.06, "emission_width_at_300_K_eV": 0.66}}, "structure": {"cell": {"a": 5.103, "c": 9.12}, "sites": [["Sc", "2b", 0, 0, 0], ["Ti", "2c", "1/3", "2/3", 0.25], ["Sb", "2d", "2/3", "1/3", 0.25], ["O", "12i", 0.0025, 0.3497, 0.1334]], "relaxed_in": "r²SCAN", "starting_structure": "a calculated one from the Alexandria database"}, "ground_state": {"method": "r²SCAN", "program": "our DFT code", "energy_above_hull_meV_per_atom": 58, "magnetic_order": "none"}, "notes_on_the_results": {"notes": ["Aligned by the mean electrostatic potential, HSE06's valence-band top lies 0.73 eV below r²SCAN's, and its conduction-band bottom 0.53 eV above r²SCAN's, whose gap is 3.17 eV with the supercell's settings. These values leave out spin–orbit coupling, which hardly changes the ground state's gap. Unless it is said below, a deep level stays put while those edges move, so its depth changes by that edge's shift.", "The level (+2/0) takes more than one electron at once (negative U), and there the charge +1 lies 0.18 eV higher.", "At a charge of +2, its nearest Ti (at first 1.97 Å away) moves about 0.3 Å outwards, its nearest Sb (at first 1.98 Å away) moves about 0.3 Å outwards, and its nearest Sc (at first 2.15 Å away) moves about 0.3 Å outwards. At a charge of 0, its nearest Ti (at first 1.97 Å away) moves about 0.3 Å outwards, its nearest Sb (at first 1.98 Å away) moves about 0.25 Å inwards, and its nearest Sc (at first 2.15 Å away) moves about 0.25 Å outwards.", "These energies put the crystal 58 meV per atom above its competing phases of other formulas, so it is taken as level with them, which narrows the chemical potentials' range or fixes them.", "At a charge of 0 the defect can capture a hole from the valence-band top, which frees 2.22 eV. The atoms then move, by 3.2 amu^½ Å in mass-weighted distance, and give 1.16 eV to phonons, so the emission peaks at 1.06 eV. Of that relaxation, 0.34 eV is the correction for the cell's size, mostly for the ions' polarisation beyond it. The motion and its forces are only those within the cell. By the forces that set off that motion, the phonons' mean energy is 52 meV, and so the Huang–Rhys factor is 22. That makes the band 0.58 eV wide at half its height in the cold, and 0.66 eV at 300 K. The two states' parabolas cross 0.24 eV up, which is the classical barrier to capture without light. Any error in HSE06's gap passes into these energies. This capture is at the level (+1/0), 2.22 eV above the valence-band top and 2.21 eV below the conduction-band bottom. That isn't among the levels above, since the state at a charge of +1 misses being stable by 0.18 eV where it comes nearest. In that state, with one unpaired electron and 81% of the atoms' spin on one Sb and four O, its nearest Ti (at first 1.97 Å away) moves about 0.3 Å outwards, its nearest Sb (at first 1.98 Å away) moves about 0.05 Å inwards, and its nearest Sc (at first 2.15 Å away) moves about 0.3 Å outwards. Stiff modes rule the phonons' mean energy, so the Huang–Rhys factor is a lower bound. The hole is taken from its band's edge, though by this method it first traps itself in this crystal, by 0.67 eV, which would lower the zero-phonon line by as much. In our tests in GaN, this method's emission peaks were 0.15 to 0.9 eV too low.", "No run was made at a negative charge, since the search stops where PBEsol shows no level of the defect's own for more electrons, so such a state isn't ruled out.", "O₂ is taken as no richer than at 1000 K and 1 bar, and all else is at 0 K. With the Fermi level less than 1.60 eV above the valence-band top its energy is below zero, so it would form until it had pushed the Fermi level back. No growth is in equilibrium with so unstable a crystal. Its own atoms' chemical potentials are on average 0.06 eV higher than those that are used, and one element's may be many times that, which would shift the formation energies, but not the levels."]}, "run_times": {"this_property": ["Our DFT code, r²SCAN single point (18 atoms, 48 k-points): 11 s on 4 vCPUs (Intel Xeon).", "Our DFT code, HSE06 single point with band energies (18 atoms, 32 k-points, bands at 1 k-point): 31 s on 16 vCPUs (Intel Xeon).", "Our DFT code, r²SCAN single point with band energies (18 atoms, 144 k-points, bands at 4 k-points): 23 s on 4 vCPUs (Intel Xeon).", "Our DFT code, r²SCAN DFPT Γ-point phonons, permittivity and Born charges with their ground state (18 atoms, 48 k-points, further k-points of its own for the field's response): 26 s on 16 vCPUs (AMD EPYC).", "pydefect, finite-size charge corrections, 8 runs: 2 to 3 s each on 4 vCPUs (AMD EPYC), summing to 19 s.", "Its runs, timed or not, include those on the perfect crystal, and any on an element, but not those behind its hull of competing phases."]}}